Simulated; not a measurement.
{"formula": "MnCo", "space_group": "Imma", "property": "relaxed structure and formation energy", "method": {"name": "r²SCAN", "program": "dft", "known_error": "On magnetic metals in our tests, it missed measured formation enthalpies by 0.08 eV per atom and volumes by 2% on average. Its competing phases and elements may have used any of our builds. Put on one zero, their energies agreed within 0.13 meV per atom in nine of ten, but about one magnetic run in fifty ended in another state."}, "notes": ["A learned potential took the relaxation's first steps, and DFT finished it. No distortion of lower symmetry was looked for, except any that an order of spins or orbitals brings, so the crystal may be unstable against one.", "The hull is built from a list of measured and predicted phases of these elements, in the same method. Most of those were relaxed by a learned potential and then loosely by DFT, which in a few left the potential's cell as it was.", "In our tests the cohesive energies of 22 transition metals missed by 0.4 eV per atom on average, and a compound carries its elements' errors in proportion.", "The states at the Fermi level are averaged over about 0.1 eV.", "The formation energy is relative to antiferromagnetic δ-Mn (lower in r²SCAN than its usual form) and ferromagnetic fcc Co (lower in r²SCAN than its usual form).", "r²SCAN puts the magnetic metals Cr, Fe and Co too low in energy beside many of their compounds, so one that has been made can seem unstable, most of all where that element is among its competing phases. In our tests, the formation energies of CoSb, Co₂P, Zr₂Co, HfCo₂, FeGe, FeSi and Cr₃Si lay about 0.1 to 0.2 eV per atom above measured ones, but those of Pt's alloys with Cr or Fe (CrPt₃, FePt, FePt₃ and Fe₃Pt) lay about as far below.", "r²SCAN can give a metal moments that are too large, or that the real one lacks, and can choose the wrong order.", "r²SCAN's large moments on Mn made several metals' volumes over 5% too large in our tests."], "values": {"formation_energy_eV_per_atom": -0.099, "energy_above_hull_meV_per_atom": 90, "cohesive_energy_eV_per_atom": 4.08, "band_gap_eV": 0.0, "states_at_fermi_level_per_eV_per_atom": 0.46, "unenhanced_sommerfeld_coefficient_mJ_per_K2_per_mol_of_atoms": 1.09, "density_g_per_cm3": 7.63, "volume_Å3_per_atom": 12.4, "magnetic_order": "ferromagnetic", "kind_of_order_is_decided_in_this_method": true, "net_moment_μB_per_formula_unit": 5.26, "dimensions_of_bonding": 3, "is_polar": false, "nearest_neighbours_Å": {"Co–Co": 2.38, "Mn–Co": 2.51}, "neighbours": {"Mn": "8 Co (4 at 2.51, 2 at 2.54 and 2 at 2.94 Å) and 6 Mn (2 at 2.73, 2 at 2.78 and 2 at 2.88 Å)", "Co": "2 Co at 2.38 Å and 8 Mn (4 at 2.51, 2 at 2.54 and 2 at 2.94 Å) [2 more Co at 2.88 Å]"}, "lowest_mixture_of_other_formulas": [{"formula": "MnCo2", "space_group": "Cmmm", "share_of_atoms": 0.5, "formation_energy_eV_per_atom": -0.151, "structure_is_from": "our own calculations"}, {"formula": "Mn2Co", "space_group": "I4/mmm", "share_of_atoms": 0.5, "formation_energy_eV_per_atom": -0.227, "structure_is_from": "our own calculations"}], "energy_above_that_mixture_meV_per_atom": 90}, "structure": {"cell": {"a": 2.883, "b": 4.098, "c": 8.394}, "sites": [["Mn", "4e", 0, 0.25, 0.1117], ["Co", "4e", 0, 0.25, 0.6374]], "relaxed_in": "r²SCAN", "before_relaxation": {"source": "a calculated one from the Alexandria database", "space_group": "C2/m", "cell": {"a": 8.972, "b": 2.458, "c": 4.312, "beta": 118.39}, "sites": [["Mn", "4i", 0.1241, 0, 0.2895], ["Co", "4i", 0.3769, 0, 0.2088]]}}, "notes_on_the_results": {"notes": ["The crystal's relaxation began in space group C2/m with 4 atoms in the primitive cell, and ended within 0.03 Å of the higher symmetry of space group Imma.", "Another structure of this formula, one from the Materials Project in space group Pm-3m, lies 20 meV per atom below the crystal. That structure has a formation energy of −0.118 eV per atom and 11.5 Å³ per atom, and is listed with 2 atoms in its primitive cell. On its own mesh of k-points, that structure's gap is zero in r²SCAN."]}, "run_times": {"relaxation_and_ground_state": ["The learned potential PET-OMat, first guess at the structure, which DFT may not use (4 atoms): 10 s on 4 vCPUs (AMD EPYC).", "r²SCAN single point, 12 runs (spin-polarised): from 7 s (8 atoms, 96 k-points) to 61 s (4 atoms, 1,125 k-points, light settings) on 4 vCPUs (Intel Xeon), summing to 5.8 min.", "r²SCAN single point, 16 runs (spin-polarised, light settings): from 8 s (8 atoms, 512 k-points) to 21 s (16 atoms, 256 k-points) on 16 vCPUs (Intel Xeon), summing to 3.8 min.", "r²SCAN relaxation, 9 runs (spin-polarised): from 16 s (4 atoms, 972 k-points, 6 steps) to 87 s (4 atoms, 4,096 k-points, 7 steps) on 16 vCPUs (Intel Xeon), summing to 5.4 min.", "r²SCAN single point with band energies (4 atoms, 4,096 k-points, bands at 639 k-points, spin-polarised): 22 s on 16 vCPUs (Intel Xeon).", "Together these used 3.0 vCPU-hours."]}}